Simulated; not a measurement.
{"title": "Diffusion of Hf through NbB₂, by Nb vacancies", "series": ["Guests in NbB₂, on the Nb site", "Hf in conducting borides, oxides and phosphides, on a metal's site"], "method": "Plane-wave PAW DFT in our DFT code, in a neutral periodic cell of the ideal crystal, of fixed size, at 0 K, with no zero-point energy or spin–orbit coupling. The learned potential PET-OMat-S 1.0 proposed starting structures, and gives none of the values. r²SCAN relaxed them with quicker settings: a 2×2×2 k-mesh, a smearing of 0.2 eV, coarser grids, larger cores for a host's late metals, and plane waves that fade out around 390 eV. r²SCAN's energies are single points at those structures, on a 6×6×5 mesh (interpolated from a coarser one) with that cutoff at 390 eV and a search for lower electronic and magnetic states, and are extrapolated from a smearing of 0.1 eV to none. PBEsol, RPBE and optB86b-vdW gave single points on the coarse mesh, with spin only where r²SCAN has moments and with those structures stretched to each one's own lattice, and take r²SCAN's correction for the mesh.", "search": "The potential found 8 forms and tried 36 paths between them. r²SCAN then made 9 relaxations, screened the saddles that could matter by single points, and made 3 climbing-image elastic bands, from bent starts. No saddle's vibrations were calculated. The search allows one vacancy, within 5.6 Å of the guest, and at most one host atom on a wrong site, so it leaves out clusters of vacancies. This is diffusion through the perfect lattice, while in a real film grain boundaries are often much faster.", "definitions": "The migration barrier is the highest saddle of the lowest path found on which the guest can travel without end, over the defect's lowest form. The pair has to travel as a whole, so the vacancy must also get round the guest, or leave it and come back. A binding energy is positive where the two attract. The activation energies are the highest saddle over the lone guest on its site, with and without the cost of making the vacancy, and hold at low temperature while few guests are paired. But where a vacancy costs less than the binding energy, most guests on these sites are paired in equilibrium, so the one with equilibrium vacancies counts from the pair, and equals the migration barrier. Clusters aren't allowed for. A guest that prefers another sort of site has to pay that difference too. A removed host atom joins its own pure element (body-centred cubic Nb; α-rhombohedral B), so energies for different sites aren't for one equilibrium. A relaxation volume is by how much the defect would swell the crystal at a fixed shape (which the bulk modulus also assumes), and directions are on the conventional cell's three axes.", "known_errors": "Against measurements, the main method's activation energies with equilibrium vacancies, taken at a pure element's chemical potential or midway between the two and not at these records' narrower limits, were 51% off on average (2.25 eV, and at worst 101% too high, for Mo in MoSi₂) for 10 cases in TiC, ZrC, NbC, NiAl, MoSi₂, TiSi₂, CoSi₂ and TiN, and 9 were too high. That misses our mark for the values. The other functionals erred alike. The cell's size and the search's limits explain a part. The rest, which wasn't tested, is probably that real samples are off stoichiometry, and diffuse by clusters of defects or along boundaries. So diffusion in a real film may be many decades faster. The barrier wasn't checked apart from the other terms. In tests, a final mesh 1.6 times as dense moved 9 barriers by 0.01 eV on average (0.4% of their size, and 0.03 eV at most), and 21 vacancies' formation energies by 0.03 eV on average (1.4% of their size, and 0.13 eV at most). Cells of twice the size moved 14 barriers by 0.09 eV on average (3.0% of their size, and 0.39 eV at most), and 12 vacancies' formation energies by 0.07 eV on average (2.3% of their size, and 0.29 eV at most). VASP in our DFT code's place moved 7 barriers by 0.01 eV on average (0.3% of their size, and 0.02 eV at most), and 4 vacancies' formation energies by 0.01 eV on average (0.3% of their size, and 0.02 eV at most). The search can miss a lower path or form. Of 53 routes that a test searched again, twice as hard and with other potentials, 4 ended with a saddle or a resting form over 0.1 eV lower, and 2 with one that much higher, by up to 23% of the barrier. Binding energies are less sure in proportion. The denser mesh moved 7 of them by 0.03 eV on average (9% of their size, and 0.06 eV at most), and the larger cells moved 10 by 0.04 eV (10%, and 0.14 eV at most).", "host": {"name": "NbB₂", "structure": "AlB₂ type", "space_group": "P6/mmm (191)", "r²SCAN lattice constants, Å": [3.102, 3.102, 3.324], "r²SCAN bulk modulus, GPa": 297, "supercell": "192 sites, at least 12.41 Å from their images", "formation energy, eV per atom": {"r²SCAN": -0.75, "PBEsol": -0.79, "RPBE": -0.71, "optB86b-vdW": -0.74}, "r²SCAN mean Bader charges, e": {"Nb": 1.42, "B": -0.71}}, "values": {"migration barrier, eV": {"r²SCAN": 6.28, "PBEsol": 6.48, "RPBE": 6.06, "optB86b-vdW": 6.21}, "vacancy's formation energy, eV": {"against pure Nb": {"r²SCAN": 1.35, "PBEsol": 1.87, "RPBE": 1.36, "optB86b-vdW": 1.57}}, "binding energy of the lowest pair, eV": {"r²SCAN": 0.03, "PBEsol": 0.02, "RPBE": 0.02, "optB86b-vdW": 0.02}, "activation energy at a fixed concentration of vacancies, eV": {"r²SCAN": 6.25, "PBEsol": 6.46, "RPBE": 6.04, "optB86b-vdW": 6.18}, "r²SCAN binding energy of a pair 5.37 Å apart, eV": 0.03, "the path's highest hop that moves the guest": {"in which": "the guest moves 3.06 Å", "its top over the lowest pair, eV": {"r²SCAN": 6.28, "PBEsol": 6.48, "RPBE": 6.06, "optB86b-vdW": 6.21}}, "directions": "That barrier is for travel within the (0 0 1) plane or any equivalent. A vacancy that goes further than 5.6 Å from the guest wasn't tried, and might open more directions at that barrier.", "migration barrier in all three dimensions (an upper bound), eV": {"r²SCAN": 9.36, "PBEsol": 9.63, "RPBE": 8.99, "optB86b-vdW": 9.31}, "agreement": "r²SCAN, PBEsol, RPBE and optB86b-vdW put the migration barrier from 6.06 to 6.48 eV, a spread of 7% of r²SCAN's value."}, "rates": {"about": "Each is log₁₀ of a rate in s⁻¹, as ν exp(−E/kT) with that functional's energy. ν is 4.2 THz, the frequency in a sine-shaped well of the limiting hop's r²SCAN height, length and mass. That leaves out the entropy and the number of equivalent hops, which can add two or more decades, and an error of 0.1 eV is 0.75 decades at 400 °C.", "one pair's passages over the highest saddle": {"100 °C": {"r²SCAN": -72.1, "PBEsol": -74.9, "RPBE": -69.3, "optB86b-vdW": -71.2}, "400 °C": {"r²SCAN": -34.4, "PBEsol": -35.9, "RPBE": -32.8, "optB86b-vdW": -33.8}, "800 °C": {"r²SCAN": -16.9, "PBEsol": -17.8, "RPBE": -15.9, "optB86b-vdW": -16.5}}}, "the lowest form, in r²SCAN": {"form": "The guest is on a site of Nb, 0.0 Å from its centre. Empty site: Nb (5.4 Å from the guest).", "guest's nearest atoms' distances, Å": {"B": [2.45, 2.45, 2.45, 2.45, 2.45, 2.45, 2.45, 2.45, 2.45, 2.45, 2.46, 2.46], "Nb": [3.11, 3.11, 3.11, 3.11, 3.12, 3.12]}, "guest's Bader charge, e": 1.73, "guest's Bader volume, Å³": 10.8, "guest's moment, μB": 0.0, "relaxation volume, Å³": -2.8, "atoms around the guest (x y z from it, Å)": "B -1.55 -0.90 -1.67; B 1.55 -0.90 1.67; B 1.55 -0.90 -1.67; B -1.55 -0.90 1.67; B 1.56 0.90 1.67; B -1.56 0.90 -1.67; B -1.56 0.90 1.67; B 1.56 0.90 -1.67; B 0.00 1.80 1.67; B 0.00 1.80 -1.67; B 0.00 -1.81 -1.67; B 0.00 -1.81 1.67; Nb 3.11 0.00 0.00; Nb -3.11 0.00 0.00; Nb 1.55 -2.70 0.00; Nb -1.55 -2.70 0.00; Nb 1.56 2.70 0.00; Nb -1.56 2.70 0.00; Nb 0.00 -0.01 3.34; Nb 0.00 -0.01 -3.34"}, "the highest saddle, in r²SCAN": {"on a hop in which": "the guest moves 3.06 Å", "guest's nearest atoms' distances, Å": {"B": [2.17, 2.17, 2.18, 2.18], "Nb": [2.78, 2.79]}, "guest's Bader charge, e": 1.64, "guest's Bader volume, Å³": 12.7, "guest's moment, μB": 0.0, "relaxation volume, Å³": 3.7, "atoms around the guest (x y z from it, Å)": "B -0.83 -0.48 1.95; B -0.83 -0.48 -1.95; B 0.84 0.49 1.95; B 0.84 0.49 -1.95; Nb -2.41 -1.39 0.00; Nb 2.41 1.40 0.00; B -0.74 -2.20 -1.64; B -2.28 0.46 -1.64; B -0.74 -2.20 1.65; B -2.28 0.46 1.65; B 2.29 -0.45 -1.64; B 0.76 2.21 -1.64; B 2.29 -0.45 1.65; B 0.76 2.21 1.65"}, "path": {"about": "Energies here are r²SCAN's with the quicker settings, over form A, which is the lowest with the final ones. These hops can be repeated without end, and each round advances the guest by 1.55 Å along [1 0 0] on average.", "forms": {"A": {"energy, eV": 0.0, "form": "The guest is on a site of Nb, 0.0 Å from its centre. Empty site: Nb (5.4 Å from the guest)."}, "B": {"energy, eV": 0.12, "form": "The guest is on a site of Nb, 0.02 Å from its centre. Empty site: Nb (3.1 Å from the guest)."}}, "hops": [{"from": "A", "to": "B", "in which": "an atom of Nb moves 3.07 Å", "top, eV": 5.86}, {"from": "B", "to": "B", "in which": "the guest moves 3.06 Å", "top, eV": 6.25}, {"from": "B", "to": "A", "in which": "an atom of Nb moves 3.07 Å", "top, eV": 5.86}]}, "notes_on_the_results": {"doubts": ["In r²SCAN this ideal crystal would gain by forming vacancies at any chemical potentials, so a real one probably differs from it, and nothing is given for an equilibrium."]}, "run_times": ["r²SCAN relaxation of the perfect supercell, in our DFT code (192 atoms): 84 s on 16 vCPUs (AMD EPYC).", "r²SCAN single points at the full cutoff, on the fine mesh with a search for lower electronic states, and on the coarse mesh, in our DFT code, 2 runs (191 to 192 atoms): 730 to 821 s each on 16 vCPUs (AMD EPYC).", "single points in PBEsol, RPBE, optB86b-vdW, in our DFT code, 2 runs (191 to 192 atoms): 158 to 238 s each on 8 vCPUs (AMD EPYC).", "relaxations of a reference crystal or molecule in each functional, in our DFT code, 8 runs (1 to 36 atoms): 5 to 49 s each on 8 vCPUs (AMD EPYC).", "a search for forms and paths with the learned potential PET-OMat-S 1.0, which only proposes structures (191 atoms): 846 s on 8 vCPUs (Intel Xeon).", "a stretch of the search for the lowest path, which is many r²SCAN relaxations and elastic bands, in our DFT code (191 atoms): 132 s on one H100.", "r²SCAN single points at the full cutoff, on the fine mesh with a search for lower electronic states, and on the coarse mesh, in our DFT code, 5 runs (191 to 192 atoms): 32 to 33 s each on one H100.", "single points in PBEsol, RPBE, optB86b-vdW, in our DFT code, 2 runs (191 to 192 atoms): 11 to 26 s each on one H100.", "a search for single sites' forms with the learned potential PET-OMat-S 1.0, which only proposes structures, 2 runs (191 to 192 atoms): 101 to 722 s each on 4 vCPUs (AMD EPYC).", "r²SCAN relaxations of one site, in our DFT code, 2 runs (191 to 192 atoms): 99 to 118 s each on 8 vCPUs (AMD EPYC, AMD EPYC 9755)."]}